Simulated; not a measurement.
{"formula": "Ga2AlN3", "space_group": "Imm2", "property": "Seebeck coefficient against doping and temperature", "of": {"carriers": "electrons"}, "method": {"name": "Boltzmann equation at a constant relaxation time, on r²SCAN's bands with spin–orbit coupling", "program": "The DFT code and BoltzTraP2 26.3.1"}, "notes": ["BoltzTraP2 interpolated the bands from 536 k-points that symmetry leaves distinct, and misses further points near the edges by about 1 meV.", "Each mass is that of one parabolic band with as many electrons and the same conductivity or Seebeck coefficient.", "The values without an axis are for grains of all orientations side by side.", "While one sign of carrier conducts, the coefficient depends on how the relaxation time changes with energy, and not on its length. The second set of values has scattering in proportion to the density of states, which in doped crystals missed measurements by more, nearly always falling short, and sometimes had the wrong sign.", "The highest power factor is sought among the dopings of 10¹⁷ to 10²¹ per cm³ that give the coefficient the carriers' own sign, and leave the Fermi level within 0.5 eV of the gap.", "Doping only moves the Fermi level in the static crystal's bands, which is crude at 10²¹ per cm³. Phonon drag and polarons are left out, and whether the crystal can be so doped or so heated isn't calculated.", "The remaining notes are on the crystal's structure and ground state.", "The gap in r²SCAN is typically 20 to 30% too narrow, by our tests."], "caution": "Some of these results are doubtful; see the notes after them.", "values": {"net_doping_per_cm3": [1e+18, 1e+19, 1e+20, 1e+21], "seebeck_coefficient_microvolt_per_K": {"300 K": [-306, -130, -34, null], "600 K": [-396, -206, -68, null], "900 K": [-450, -257, -98, null]}, "seebeck_coefficient_with_scattering_by_density_of_states_microvolt_per_K": {"300 K": [-256, -93, -17, null], "600 K": [-344, -159, -36, null], "900 K": [-396, -205, -56, null]}, "seebeck_coefficient_by_axis_microvolt_per_K": {"a": {"300 K": [-305, -130, -34, null], "600 K": [-396, -206, -68, null], "900 K": [-450, -257, -98, null]}, "b": {"300 K": [-306, -130, -34, null], "600 K": [-396, -206, -68, null], "900 K": [-450, -257, -98, null]}, "c": {"300 K": [-306, -130, -34, null], "600 K": [-396, -206, -68, null], "900 K": [-451, -257, -99, null]}}, "conductivity_over_relaxation_time_1e18_per_ohm_m_s": {"300 K": [0.12, 1.2, 9.9, null], "600 K": [0.11, 1.1, 9.8, null], "900 K": [0.11, 1.1, 9.6, null]}, "conductivity_over_relaxation_time_by_axis_1e18_per_ohm_m_s": {"a": {"300 K": [0.12, 1.2, 10, null], "600 K": [0.12, 1.1, 10, null], "900 K": [0.11, 1.1, 9.8, null]}, "b": {"300 K": [0.12, 1.1, 9.9, null], "600 K": [0.11, 1.1, 9.7, null], "900 K": [0.11, 1.1, 9.5, null]}, "c": {"300 K": [0.12, 1.1, 9.8, null], "600 K": [0.11, 1.1, 9.6, null], "900 K": [0.11, 1.0, 9.4, null]}}, "fermi_level_above_the_conduction_band_bottom_eV": {"300 K": [-0.02, 0.06, 0.31, null], "600 K": [-0.11, 0.03, 0.3, null], "900 K": [-0.21, -0.02, 0.29, null]}, "conductivity_mass_in_electron_masses": {"300 K": [0.24, 0.24, 0.28, null], "600 K": [0.25, 0.25, 0.29, null], "900 K": [0.26, 0.26, 0.29, null]}, "seebeck_mass_in_electron_masses": {"300 K": [0.23, 0.23, 0.25, null], "600 K": [0.23, 0.24, 0.25, null], "900 K": [0.24, 0.24, 0.25, null]}, "highest_power_factor_over_relaxation_time_1e10_W_per_m_K2_s": {"300 K": 2.0, "600 K": 5.4, "900 K": 9.7}, "doping_at_that_power_factor_per_cm3": {"300 K": 9e+18, "600 K": 3e+19, "900 K": 5e+19}, "seebeck_coefficient_at_that_power_factor_microvolt_per_K": {"300 K": -135, "600 K": -135, "900 K": -133}, "gap_of_these_bands_eV": 2.96}, "structure": {"cell": {"a": 3.151, "b": 9.453, "c": 4.451}, "sites": [["Ga", "4d", 0, 0.3341, 0], ["Al", "2a", 0, 0, 0.0011], ["N", "2b", 0, 0.5, 0.7377], ["N", "4d", 0, 0.1627, 0.7565]], "relaxed_in": "r²SCAN", "starting_structure": "a calculated one from the Alexandria database"}, "ground_state": {"method": "r²SCAN", "program": "dft", "energy_above_hull_meV_per_atom": 13, "magnetic_order": "none"}, "notes_on_the_results": {"notes": ["The bands have a gap of 2.96 eV, against a gap of 2.96 eV without spin–orbit coupling.", "Within 0.3 eV of their bottom, the conduction bands have minima at Γ (one valley).", "A null Seebeck coefficient at one doping is where the Fermi level would lie over 0.5 eV beyond the gap, which wasn't calculated."], "on_the_method": {"known_error": "In our only tests with gaps over 1 eV in r²SCAN, on three oxides and TiCoSb, whose gaps reach 2.2 eV, it fell short of all 14 measured coefficients, typically by a third."}}, "run_times": {"this_property": ["r²SCAN+SOC single point with band energies, 3 runs (6 atoms, 135 k-points): from 7 s (bands at 98 k-points) to 14 s (bands at 199 k-points) on 16 vCPUs (AMD EPYC), summing to 32 s.", "r²SCAN+SOC single point with band energies (6 atoms, 135 k-points, bands at 9 k-points): 9 s on 4 vCPUs (AMD EPYC).", "BoltzTraP2, band interpolation and Boltzmann transport (6 atoms, 10 bands, 536 irreducible k-points): 33 s on 4 vCPUs (Intel Xeon).", "BoltzTraP2, band interpolation and search for valleys (6 atoms, 10 bands, 536 irreducible k-points): 31 s on 4 vCPUs (Intel Xeon).", "Together these used 13 vCPU-minutes."]}}